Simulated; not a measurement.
{"formula": "Y2BiNpO8", "space_group": "Cmmm", "property": "electric field gradients and quadrupole couplings", "method": {"name": "r²SCAN", "program": "dft", "known_error": "In our tests on 74 crystals, none a known magnet or with a U, 83 quadrupole couplings lay typically 10% from the measured ones, but small ones can be far off, and in four salts with nearly degenerate d orbitals Fe's Mössbauer splittings were mostly 1.6 to 3 times too large."}, "notes": ["The gradients are for atoms at rest. Vzz is the tensor's principal value of largest size. A coupling is the size of eQVzz/h, for the isotope's tabulated quadrupole moment Q (Stone, IAEA, INDC(NDS)-0833, 2021, and for Bi arXiv:2503.19488). A site's number counts its element's sites in the structure's order. The gradients are calculated with harder PAW data than usual, which can change the gradients at elements other than Bi by about a tenth.", "Spin–orbit coupling is left out, which can move the gradients at and beside Bi and Np. In our tests it moved some heavy elements' by next to nothing, and Bi's in Bi₂Se₃ by over half.", "The gradients are those of the magnetic state, whose order, uneven filling of the orbitals or slight distortion can give a site a gradient or an asymmetry that the structure's symmetry forbids. Where it makes a site's atoms differ, the largest is given. An NQR line leaves out the hyperfine field of that order, which would split it.", "The remaining notes are on the crystal's structure and ground state.", "A partly filled 5f shell has several states in r²SCAN, and a calculation can end in one that is up to 0.1 eV per atom above the lowest, with another gap and another ranking of the magnetic orders.", "The ground state's moments on neptunium are the spins alone, without the orbital moments that spin–orbit coupling brings. The real moments on neptunium, and their order, may be quite different, or they may vanish.", "r²SCAN puts the filled 5f levels of neptunium too high and the empty ones too low, so the real gap may be much wider than r²SCAN's, as it was by 1.5 to 2 eV in our tests of three dioxides.", "r²SCAN can choose the wrong magnetic order, or give one to a crystal that really has none."], "caution": "Some of these results are doubtful; see the notes after them.", "values": {"sites": {"Y": {"Vzz_1e21_V_per_m2": -6.05, "asymmetry": 0.73}, "Bi": {"Vzz_1e21_V_per_m2": -38.7, "asymmetry": 0.22, "Vzz_axis": "along a (towards a neighbouring O)", "isotope": "209Bi", "quadrupole_coupling_size_MHz": 395, "highest_NQR_line_MHz": 65.6}, "Np": {"Vzz_1e21_V_per_m2": null}, "O1": {"Vzz_1e21_V_per_m2": 11.2, "asymmetry": 0.06, "isotope": "17O", "quadrupole_coupling_size_MHz": 6.94, "highest_NQR_line_MHz": 2.08}, "O2": {"Vzz_1e21_V_per_m2": 3.1, "asymmetry": 0.0, "isotope": "17O", "quadrupole_coupling_size_MHz": 1.92, "highest_NQR_line_MHz": 0.576}, "O3": {"Vzz_1e21_V_per_m2": 5.13, "asymmetry": 0.74, "isotope": "17O", "quadrupole_coupling_size_MHz": 3.17, "highest_NQR_line_MHz": 0.877}}}, "structure": {"cell": {"a": 6.991, "b": 7.239, "c": 7.031}, "sites": [["Y", "4k", 0, 0, 0.251], ["Bi", "2b", 0.5, 0, 0], ["Np", "2c", 0.5, 0, 0.5], ["O", "4g", 0.1937, 0, 0], ["O", "4h", 0.2096, 0, 0.5], ["O", "8n", 0, 0.3142, 0.269]], "relaxed_in": "r²SCAN", "starting_structure": "a calculated one from the Alexandria database"}, "ground_state": {"method": "r²SCAN", "program": "dft", "energy_above_hull_meV_per_atom": 81, "magnetic_order": "antiferromagnetic"}, "notes_on_the_results": {"notes": ["In 10²¹ V/m², Vzz comes out as +47.7 (asymmetry 0.90) at Np. That isn't given as a value, since the f shell may be partly filled, and this calculation can't be relied on for which of its orbitals are filled.", "By Löwdin's projections, Bi's p orbital along the axis of Vzz holds 0.54 electrons, and the two across it 0.51 each on average. These counts move charge from anions to cations, so they compare only between sites with like neighbours, and to about 0.03 electron. In our tests an imbalance of under 0.2 electron followed the gradient poorly.", "Where the asymmetry is near 1, Vzz's sign and axis say little."]}, "run_times": {"this_property": ["r²SCAN single point with electric field gradients (24 atoms, 108 k-points, spin-polarised, 800 eV cutoff): 67 s on 16 vCPUs (AMD EPYC).", "r²SCAN single point (24 atoms, 108 k-points, spin-polarised): 73 s on 16 vCPUs (Intel Xeon).", "Together these used 37 vCPU-minutes."]}}